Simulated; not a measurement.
{"formula": "Nb3P", "space_group": "P4_2/n", "property": "orbital make-up of the electronic states", "method": {"name": "r²SCAN, with Löwdin's projections of the states", "program": "our DFT code", "known_error": "In our tests on 61 crystals, our DFT code and VASP agreed within 0.05 eV on a centre and 1 point on a share nine times in ten, but another choice of orbitals often changes a share by 10 to 60% of itself, and typically moves a centre by 0.1 eV, or by 0.3 for an early metal's d and 0.7 for a metal's p."}, "notes": ["Our DFT code projects the states on free atoms' orbitals, made orthogonal by Löwdin's method, and our own script averages over energy, so counts and shares are approximate.", "A shell's centre is the mean energy of the middle 80% of its filled states, over all its element's atoms, and its marks are the means around their 10% and 90% points. Its count includes its share of the bonds, so a formally empty shell has one too.", "Energies are from the Fermi level, and states are counted down to −17 eV. A shell may have gaps between its marks, so its centre is a mean and needn't be a level. Weight in a distant band can pull a mark far out, and the centre too.", "Densities of states are of both spins, and are converged to about 5%, except beside narrow peaks and in dips. Those at the Fermi level are averaged over about 0.1 eV, so beside a steep edge they take in its tail.", "The rest of the states lies in shells that aren't named, such as most elements' outer s, or in no orbital, as between the atoms. Most metals' empty p shells aren't projected on, so their neighbours' counts and shares take in part of that weight."], "structure": {"origin_choice": 2, "cell": {"a": 10.14, "c": 5.115}, "sites": [["Nb", "8g", 0.0364, 0.5587, 0.2383], ["Nb", "8g", 0.1048, 0.2371, 0.0169], ["Nb", "8g", 0.1534, 0.664, 0.7239], ["P", "8g", 0.0431, 0.2255, 0.5211]], "relaxed_in": "r²SCAN", "starting_structure": "a calculated one from the Materials Project"}, "values": {"filled_shells": {"Nb 4d": {"electrons_per_atom": 4.3, "centre_eV": -2.36, "lower_mark_eV": -5.7, "upper_mark_eV": -0.6}, "P 3p": {"electrons_per_atom": 3.5, "centre_eV": -4.97, "lower_mark_eV": -6.2, "upper_mark_eV": -2.8}}, "states_at_the_fermi_level_per_eV_per_atom": 0.63, "mean_states_per_eV_per_atom_in_ranges_from_the_fermi_level": {"−1.5 to 0 eV": 0.76, "−0.3 to 0 eV": 0.68, "0 to 0.3 eV": 0.57, "0 to 1.5 eV": 0.68}, "shares_at_the_fermi_level_percent": {"Nb 4d": 86, "P 3p": 4, "the rest": 10}, "states_at_the_fermi_level_per_eV_per_atom_of_its_element": {"Nb 4d": 0.72, "P 3p": 0.097}}, "ground_state": {"method": "r²SCAN", "program": "our DFT code", "energy_above_hull_meV_per_atom": 0, "magnetic_order": "none"}, "notes_on_the_results": {"notes": ["Within 1.5 eV of the Fermi level the density of states, per eV and atom and averaged over about 0.1 eV, is highest (0.96) at −1.45 eV. Within 1.5 eV of the Fermi level it is lowest (0.54) at +0.25 eV."]}, "run_times": {"this_property": ["Our DFT code, r²SCAN single point with density of states (32 atoms, 112 k-points, 637-point k-mesh for the density of states): 93 s on 16 vCPUs (AMD EPYC)."]}}